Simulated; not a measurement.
{"formula": "NaCa2GaF8", "space_group": "Cmmm", "property": "electric field gradients and quadrupole couplings", "method": {"name": "r²SCAN", "program": "dft", "known_error": "In our tests on 74 crystals, 83 quadrupole couplings of various elements lay typically 10% from the measured ones, and within 25% four times in five, though small ones can be far off."}, "notes": ["The gradients are for atoms at rest. Vzz is the tensor's principal value of largest size. A coupling is the size of eQVzz/h, for the isotope's tabulated quadrupole moment Q (Stone, IAEA, INDC(NDS)-0833, 2021). A site's number counts its element's sites in the structure's order.", "The remaining notes are on the crystal's structure and ground state.", "The gap of a halide in r²SCAN is typically 25 to 35% too narrow, by our tests."], "values": {"sites": {"Na": {"Vzz_1e21_V_per_m2": -2.33, "asymmetry": 0.67, "isotope": "23Na", "quadrupole_coupling_size_MHz": 5.86, "highest_NQR_line_MHz": 3.14}, "Ca": {"Vzz_1e21_V_per_m2": -1.84, "asymmetry": 0.46, "isotope": "43Ca", "quadrupole_coupling_size_MHz": 1.82, "highest_NQR_line_MHz": 0.381}, "Ga": {"Vzz_1e21_V_per_m2": 2.76, "asymmetry": 0.66, "Vzz_axis": "along a (towards a neighbouring F)", "isotope": "69Ga", "quadrupole_coupling_size_MHz": 11.4, "highest_NQR_line_MHz": 6.1}, "F1": {"Vzz_1e21_V_per_m2": 0.82, "asymmetry": 0.22}, "F2": {"Vzz_1e21_V_per_m2": 8.77, "asymmetry": 0.36}, "F3": {"Vzz_1e21_V_per_m2": 9.27, "asymmetry": 0.17}}}, "structure": {"cell": {"a": 6.955, "b": 7.047, "c": 6.918}, "sites": [["Na", "2a", 0, 0, 0], ["Ca", "4l", 0, 0.5, 0.2512], ["Ga", "2d", 0, 0, 0.5], ["F", "4g", 0.3074, 0, 0], ["F", "4h", 0.2775, 0, 0.5], ["F", "8n", 0, 0.183, 0.3002]], "relaxed_in": "r²SCAN", "starting_structure": "a calculated one from the Alexandria database"}, "ground_state": {"method": "r²SCAN", "program": "dft", "energy_above_hull_meV_per_atom": 47, "magnetic_order": "none"}, "notes_on_the_results": {"notes": ["By Löwdin's projections, Ga's p orbital along the axis of Vzz holds 0.37 electrons, and the two across it 0.37 each on average. These counts move charge from anions to cations, so they compare only between sites with like neighbours, and to about 0.03 electron. In our tests an imbalance of under 0.2 electron followed the gradient poorly."]}, "run_times": {"this_property": ["r²SCAN single point with electric field gradients (12 atoms, 216 k-points): 17 s on 4 vCPUs (Intel Xeon).", "r²SCAN single point (12 atoms, 216 k-points): 29 s on 4 vCPUs (Intel Xeon).", "Together these used 3.1 vCPU-minutes."]}}